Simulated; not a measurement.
{"formula": "MgPdO3", "space_group": "R3c", "property": "piezoelectric response", "method": {"name": "r²SCAN, from the Berry phases and stresses of strained cells, the Born charges and the vibrations at Γ, at 0 K", "program": "our DFT code", "known_error": "In our tests of r²SCAN on three crystals like wurtzite, d₃₃ was 2 to 20% from the measured one, and a soft crystal's coefficients, or those whose electrons' and atoms' parts largely cancel, can be much further off."}, "notes": ["The coefficients are the independent ones of one domain, in Voigt's notation, with x along a and y in the plane of a and b. e is for a held strain, and d for a free crystal. Both change sign in the inverted crystal."], "caution": "The crystal's structure or ground state is in some doubt; see the notes after the results.", "structure": {"cell": {"a": 5.121, "c": 13.665}, "sites": [["Mg", "6a", 0, 0, 0], ["Pd", "6a", 0, 0, 0.2026], ["O", "18b", 0.0372, 0.3626, 0.2724]], "relaxed_in": "r²SCAN", "starting_structure": "a calculated one from the Open Quantum Materials Database"}, "values": {"largest_longitudinal_e_C_per_m2": 0.44, "largest_longitudinal_d_pC_per_N": 3.4, "largest_shear_d_pC_per_N": 5.0, "size_of_hydrostatic_d_pC_per_N": 0.2, "largest_longitudinal_g_mV_m_per_N": 23.8, "largest_thickness_coupling_k2_percent": 0.4, "largest_shear_thickness_coupling_k2_percent": 1.3, "largest_clamped_film_e31f_C_per_m2": 0.54, "largest_harvesting_figure_GPa": 2.1, "e_C_per_m2": {"e15": -0.21, "e22": -0.28, "e31": -0.31, "e33": 0.39}, "d_pC_per_N": {"d15": -1.2, "d22": -1.4, "d31": -1.8, "d33": 3.4}, "elastic_constants_GPa": {"C11": 307, "C12": 127, "C13": 139, "C33": 262, "C44": 129, "C14": -21.1}}, "ground_state": {"method": "r²SCAN", "program": "our DFT code", "energy_above_hull_meV_per_atom": 33, "magnetic_order": "none"}, "repeats": [{"of": "piezoelectricity", "report": ["VASP relaxed the crystal again, and strained it with its atoms held, for the stress, the forces and the Berry phase in r²SCAN. Its vibrations at Γ and Born charges then give the atoms' shifts and what they add. The electronic permittivity, on which k² and g rest in part, is our DFT code's.", "Piezoelectric stress coefficients, with x along a and y in the plane of a and b: e₁₅ = −0.21, e₂₂ = −0.28, e₃₁ = −0.32 and e₃₃ = 0.37 C/m². Strain coefficients, for a free crystal: d₁₅ = −1.2, d₂₂ = −1.4, d₃₁ = −1.8 and d₃₃ = 3.3 pC/N. In the same axes, an inverted copy of the crystal has the opposite signs.", "Elastic constants, with the atoms free and no field: C₁₁ = 310, C₁₂ = 129, C₁₃ = 140, C₃₃ = 265, C₄₄ = 130 and C₁₄ = −21.1 GPa.", "The longitudinal e is largest in size along (x, y, z) = (0.00, 0.93, 0.37), at −0.44 C/m². Of that, −0.14 comes from the electrons with the atoms held, and −0.30 from the atoms' shifts, to which the vibration at 511 cm⁻¹ (93% O, by kinetic energy) gives −0.18.", "A plate's most nearly longitudinal thickness vibration has a coupling k² of up to 0.4%, with the plate's normal along (x, y, z) = (0.00, 0.95, 0.30). Along it, the static permittivity with the cell held is 13.9, and the stiffness against stretching is 347 GPa. A shear thickness vibration's k² is up to 1.3%, with the normal along (x, y, z) = (0.00, 0.60, 0.80). Its motion is along (x, y, z) = (0.00, 0.71, −0.71), with an e of 0.37 C/m² in size and a stiffness at zero field of 78.6 GPa. The static permittivity along that normal is 15.1.", "In a film that its substrate holds in the plane, the transverse coefficient e₃₁,f, which is the charge on its faces for a stretch in the plane, is up to 0.54 C/m² in size, with the film's normal along (x, y, z) = (0.00, −0.22, 0.98). With that normal, e₃₁,f is −0.54 C/m² for a stretch along (x, y, z) = (1.00, 0.00, 0.00), against −0.43 for one across that. Of the −0.54, −0.34 comes from the electrons with the atoms held, and −0.20 from the atoms' shifts, to which the vibration at 290 cm⁻¹ (63% Mg, 21% Pd and 16% O, by kinetic energy) gives −0.24. The harvesting figure e₃₁,f²/ε is up to 2.1 GPa, with the normal along (x, y, z) = (0.00, −0.23, 0.97), where the film's relative permittivity is 15.8.", "In size, the largest longitudinal d is 3.3 pC/N, along c. The largest voltage coefficient g of a plate with electrodes on its faces, which is d over the free crystal's permittivity, both along its normal, is 23.2 mV m/N, along c. The largest shear coefficient of any cut is 4.9 pC/N in size, with the field along (x, y, z) = (0.00, 0.59, 0.80), and the shear in a plane that contains the field. The hydrostatic coefficient, which is the polarisation that an equal pressure on all sides gives, is 0.3 pC/N in size. For a field along the polar axis, in whichever sense gives the larger result, the least of the three principal strain coefficients is −1.8 pC/N.", "The repeat of the piezoelectricity took the electronic permittivity from our DFT code, so it doesn't test that."], "run_times": {"this_calculation": ["The learned potential PET-OMat, finite-difference Hessian to precondition DFT's relaxation (10 atoms): 7 s on 4 vCPUs (AMD EPYC).", "Our DFT code, r²SCAN DFPT Γ-point phonons, permittivity and Born charges with their ground state (10 atoms, 6×6×6 k-mesh, further k-points of its own for the field's response): 33 s on 16 vCPUs (Intel Xeon)."]}}], "notes_on_the_results": {"notes": ["The longitudinal e is largest in size along (x, y, z) = (0.00, 0.93, 0.36), at −0.44 C/m². Of that, −0.14 comes from the electrons with the atoms held, and −0.30 from the atoms' shifts, to which the vibration at 508 cm⁻¹ (92% O, by kinetic energy) gives −0.19.", "A plate's most nearly longitudinal thickness vibration has a coupling k² of up to 0.4%, with the plate's normal along (x, y, z) = (0.00, 0.96, 0.29). Along it, the static permittivity with the cell held is 14.0, and the stiffness against stretching is 343 GPa. A shear thickness vibration's k² is up to 1.3%, with the normal along (x, y, z) = (0.00, 0.60, 0.80). Its motion is along (x, y, z) = (0.00, 0.71, −0.71), with an e of 0.37 C/m² in size and a stiffness at zero field of 77.9 GPa. The static permittivity along that normal is 15.1.", "In a film that its substrate holds in the plane, the transverse coefficient e₃₁,f, which is the charge on its faces for a stretch in the plane, is up to 0.54 C/m² in size, with the film's normal along (x, y, z) = (0.00, −0.22, 0.97). With that normal, e₃₁,f is −0.54 C/m² for a stretch along (x, y, z) = (1.00, 0.00, 0.00), against −0.42 for one across that. Of the −0.54, −0.34 comes from the electrons with the atoms held, and −0.20 from the atoms' shifts, to which the vibration at 288 cm⁻¹ (64% Mg, 21% Pd and 16% O, by kinetic energy) gives −0.25. The harvesting figure e₃₁,f²/ε is up to 2.1 GPa, with the normal along (x, y, z) = (0.00, −0.24, 0.97), where the film's relative permittivity is 15.8.", "In size, the largest longitudinal d is 3.4 pC/N, along c. The largest voltage coefficient g of a plate with electrodes on its faces, which is d over the free crystal's permittivity, both along its normal, is 23.8 mV m/N, along c. The largest shear coefficient of any cut is 5.0 pC/N in size, with the field along (x, y, z) = (0.00, 0.59, 0.80), and the shear in a plane that contains the field. The hydrostatic coefficient, which is the polarisation that an equal pressure on all sides gives, is 0.2 pC/N in size. For a field along the polar axis, in whichever sense gives the larger result, the least of the three principal strain coefficients is −1.8 pC/N.", "The remaining notes are on the crystal's structure and ground state.", "In our tests on compounds of Rh, Ir, Pd, Pt or Au with oxygen or a halogen, so narrow a gap in r²SCAN was typically 45 to 65% narrower than HSE06's, which may itself be too wide."]}, "run_times": {"this_property": ["Our DFT code, r²SCAN DFPT Γ-point phonons, permittivity and Born charges with their ground state (10 atoms, 6×6×6 k-mesh, further k-points of its own for the field's response): 33 s on 16 vCPUs (Intel Xeon).", "Our DFT code, r²SCAN single point with Berry-phase polarisation, 5 runs (10 atoms, 7×7×7 k-mesh): 11 to 34 s each on 4 vCPUs (Intel Xeon), summing to 1.8 min.", "Together these used 16 vCPU-minutes."]}}